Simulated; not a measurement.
{"formula": "Co3O3(PO4)", "space_group": "R3m", "property": "infrared spectrum", "method": {"name": "r²SCAN+U (U = 2.3 eV on Co), from the harmonic vibrations at Γ and the Born charges, with those charges from Berry phases, and with the electronic permittivity in HSE06", "program": "dft", "known_error": "In our tests of r²SCAN on 200 measured infrared and Raman lines of 41 crystals, half of the frequencies were within 1.6% and nine in ten within 7%, soft ones worst, but no intensity was compared with a measurement; none of those tests was on a magnet."}, "notes": ["In our tests HSE06's electronic permittivity was 5% below the measured one in MnO, and 7 to 25% below PBEsol+U's in four oxides.", "By symmetry, the optical modes are 7A1 + 10E, seen in both Raman and infrared spectra; and 3A2, seen in neither.", "Only a few kinds of bond are examined in naming a mode's motion, so it may also stretch others.", "The lines are at their harmonic, transverse frequencies, and a negative one is imaginary. Stability away from Γ wasn't calculated. Intensities are areas, averaged over directions and for a mole of the formula as it's written. A relative one has the largest as 100, and is null where symmetry forbids the line. Brackets give the direction of the field that is absorbed. Only the main shares of the kinetic energy are given.", "The remaining notes are on the crystal's structure and ground state.", "In our tests on oxides, the gap in r²SCAN with a U missed measured ones by 0.5 eV on average, and was about as often too wide as too narrow.", "r²SCAN+U can choose the wrong magnetic order, or give one to a crystal that really has none."], "caution": "Some of these results are doubtful; see the notes after them.", "structure": {"cell": {"a": 7.869, "c": 6.85}, "sites": [["Co", "9b", 0.1313, 0.8687, 0], ["P", "3a", 0, 0, 0.6018], ["O", "3a", 0, 0, 0.8346], ["O", "9b", 0.2097, 0.7903, 0.7883], ["O", "9b", 0.2258, 0.7742, 0.211]], "relaxed_in": "r²SCAN+U (U = 2.3 eV on Co)", "starting_structure": "a calculated one from the Open Quantum Materials Database"}, "values": {"infrared_active_lines": 17, "strongest_line_cm-1": null, "as_calculated_for_the_unstable_structure": {"strongest_line_cm-1": 625, "its_intensity_km_per_mol": 2892, "total_intensity_km_per_mol": 11818, "highest_polar_longitudinal_frequency_cm-1": 1158, "lines": [{"frequency_cm-1": -71, "symmetry": "A2", "relative_intensity": null, "raman_active": false, "kinetic_energy": "O 83%, Co 17%", "motion": "turns PO₄ groups"}, {"frequency_cm-1": 118, "symmetry": "E (⊥ c)", "relative_intensity": 11, "raman_active": true, "kinetic_energy": "O 60%, Co 28%"}, {"frequency_cm-1": 184, "symmetry": "E (⊥ c)", "relative_intensity": 0, "raman_active": true, "kinetic_energy": "Co 68%, O 32%"}, {"frequency_cm-1": 190, "symmetry": "A2", "relative_intensity": null, "raman_active": false, "kinetic_energy": "Co 79%, O 21%"}, {"frequency_cm-1": 226, "symmetry": "A1 (∥ c)", "relative_intensity": 3, "raman_active": true, "kinetic_energy": "Co 70%, O 20%"}, {"frequency_cm-1": 259, "symmetry": "E (⊥ c)", "relative_intensity": 13, "raman_active": true, "kinetic_energy": "O 85%"}, {"frequency_cm-1": 319, "symmetry": "A1 (∥ c)", "relative_intensity": 9, "raman_active": true, "kinetic_energy": "O 88%"}, {"frequency_cm-1": 340, "symmetry": "E (⊥ c)", "relative_intensity": 0, "raman_active": true, "kinetic_energy": "Co 78%, O 19%"}, {"frequency_cm-1": 350, "symmetry": "A1 (∥ c)", "relative_intensity": 23, "raman_active": true, "kinetic_energy": "O 50%, Co 45%", "motion": "stretches Co–O"}, {"frequency_cm-1": 355, "symmetry": "E (⊥ c)", "relative_intensity": 26, "raman_active": true, "kinetic_energy": "O 67%, Co 32%", "motion": "stretches Co–O"}, {"frequency_cm-1": 398, "symmetry": "E (⊥ c)", "relative_intensity": 0, "raman_active": true, "kinetic_energy": "O 91%", "motion": "bends PO₄ groups"}, {"frequency_cm-1": 475, "symmetry": "A2", "relative_intensity": null, "raman_active": false, "kinetic_energy": "O 96%", "motion": "stretches Co–O"}, {"frequency_cm-1": 491, "symmetry": "E (⊥ c)", "relative_intensity": 67, "raman_active": true, "kinetic_energy": "O 88%", "motion": "stretches Co–O"}, {"frequency_cm-1": 543, "symmetry": "A1 (∥ c)", "relative_intensity": 1, "raman_active": true, "kinetic_energy": "O 59%, P 36%", "motion": "bends PO₄ groups"}, {"frequency_cm-1": 576, "symmetry": "E (⊥ c)", "relative_intensity": 21, "raman_active": true, "kinetic_energy": "O 65%, P 29%", "motion": "bends PO₄ groups"}, {"frequency_cm-1": 625, "symmetry": "A1 (∥ c)", "relative_intensity": 100, "raman_active": true, "kinetic_energy": "O 83%", "motion": "stretches Co–O"}, {"frequency_cm-1": 674, "symmetry": "E (⊥ c)", "relative_intensity": 9, "raman_active": true, "kinetic_energy": "O 95%", "motion": "stretches Co–O"}, {"frequency_cm-1": 874, "symmetry": "A1 (∥ c)", "relative_intensity": 25, "raman_active": true, "kinetic_energy": "O 69%, P 30%", "motion": "stretches P–O antisymmetrically"}, {"frequency_cm-1": 1042, "symmetry": "A1 (∥ c)", "relative_intensity": 15, "raman_active": true, "kinetic_energy": "O 96%", "motion": "stretches P–O"}, {"frequency_cm-1": 1100, "symmetry": "E (⊥ c)", "relative_intensity": 86, "raman_active": true, "kinetic_energy": "O 63%, P 37%", "motion": "stretches P–O antisymmetrically"}]}}, "ground_state": {"method": "r²SCAN+U", "program": "dft", "energy_above_hull_meV_per_atom": 69, "magnetic_order": "antiferromagnetic", "kind_of_order_is_decided_in_this_method": false}, "notes_on_the_results": {"notes": ["The second strongest line, at 1100 cm⁻¹, is 86% as strong as the strongest, so a small error could make them change places. No line or strength counts as a value, since the structure is unstable.", "The Born charges, as means over directions and each element's atoms, are 3.75 for Co, 4.32 for P and −2.22 for O. A line's dipole needn't follow from the mean Born charges, since their principal values run from 3.12 to 4.94 for Co and from −3.82 to −0.78 for O.", "An imaginary frequency means that in r²SCAN+U the crystal would distort along that vibration. Moving the atoms along the vibration at 71i cm⁻¹ would lower the space group to R3."]}, "run_times": {"this_property": ["r²SCAN+U finite-difference Γ-point phonons with their ground state (22 atoms, 72 k-points, spin-polarised): 7.1 min on 16 vCPUs (Intel Xeon).", "r²SCAN+U single point with Berry-phase polarisation, 17 runs (22 atoms, 5×5×5 k-mesh, spin-polarised): 7 to 83 s each on 16 vCPUs, summing to 9.7 min.", "HSE06 single point (22 atoms, 3×3×3 k-mesh, spin-polarised): 2.5 min on 16 vCPUs (Intel Xeon).", "HSE06 DFPT permittivity and Born charges with their ground state (22 atoms, 3×3×3 k-mesh, further k-points of its own for the field's response, spin-polarised): 5.1 min on 32 vCPUs (Intel Xeon).", "Together these used 7.9 vCPU-hours."]}}